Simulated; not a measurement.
{"formula": "SrGd2O4", "space_group": "Pnma", "property": "lattice thermal conductivity", "of": {"temperature_K": 600}, "method": {"name": "the phonons' Boltzmann equation with three-phonon, four-phonon and isotope scattering but none by spins, and wave-like tunnelling between branches, on forces from r²SCAN", "program": "The DFT code, phono3py 4.13 and FourPhonon 1.3, with our own scripts for the force constants", "known_error": "In our tests near 300 K, some in PBEsol, crystals that were too anharmonic for this method or had imaginary modes came out at 0.3 to 4 times the measured value."}, "notes": ["The forces are those of its antiferromagnetic order at 0 K. Heat that the spins carry is left out, and so is their scattering of phonons. In our test at 300 K, MnF₂, MnO and MnTe, and NiO and Fe₂O₃ with a U, came out at 0.7 to 1.4 times their measured conductivities, but Cr₂O₃ at 3.4 times.", "Wavevectors q are in the reciprocal axes of the conventional cell.", "The remaining notes are on the crystal's structure and ground state.", "The gap in r²SCAN is typically 20 to 30% too narrow, by our tests.", "r²SCAN can choose the wrong magnetic order, or give one to a crystal that really has none."], "caution": "Some of these results are doubtful; see the notes after them.", "values": {"conductivity_W_per_m_K": null}, "structure": {"cell": {"a": 10.131, "b": 3.47, "c": 12.054}, "sites": [["Sr", "4c", 0.2508, 0.25, 0.1487], ["Gd", "4c", 0.4176, 0.25, 0.3888], ["Gd", "4c", 0.4255, 0.25, 0.8875], ["O", "4c", 0.009, 0.25, 0.2841], ["O", "4c", 0.1302, 0.25, 0.5185], ["O", "4c", 0.2146, 0.25, 0.8195], ["O", "4c", 0.4273, 0.25, 0.5794]], "relaxed_in": "r²SCAN", "starting_structure": "a measured one from the Crystallography Open Database"}, "ground_state": {"method": "r²SCAN", "program": "dft", "energy_above_hull_meV_per_atom": 0, "magnetic_order": "antiferromagnetic"}, "notes_on_the_results": {"notes": ["The conductivity isn't settled, since at 600 K the calculated widths of its phonons are on average 8.1% of their frequencies, and we trust this perturbation theory only up to 8%. The fitted force constants give no imaginary phonon.", "The solution itself came to 1.71 W/(m K), as a mean over directions. That and the figures below may be far off, and count as no values. In our tests, crystals that were too anharmonic mostly came out at 0.4 to 0.9 times their measured conductivities, but CuI at 4 times. The force constants were fitted to the forces in 50 randomly displaced supercells, with Born charges found by perturbation theory with PBEsol, on the crystal as relaxed in that.", "By direction, the solution came to 1.36 W/(m K) along a, 2.52 along b and 1.26 along c.", "The heat capacity is 2.63 MJ/(m³ K). In displacements as large as classical thermal motion's, the cubic forces are 22% of the harmonic ones. The strongest bonds set that figure, which says little of a loosely held atom. Over all the modes, most of which carry little heat, the phonons' widths are on average 8.1% of their frequencies. Four-phonon collisions make 21% of the scattering of those that carry the heat.", "Half of the heat is carried by phonons below 52 cm⁻¹, and nine tenths below 157, in a spectrum that reaches 601. Half is carried by free paths of over 7.9 nm, in modes that hold 0.78% of the heat capacity. Half is carried by phonons that are faster than 2.5 km/s, and half by those that live longer than 3.0 ps. These medians follow whichever modes still carry the heat, so more scattering can raise them.", "By frequency, in steps of 50 cm⁻¹ from zero, the shares of the heat are 45, 29, 16, 3, 1, 1 and 2%, with 4% above 350. By branch, counted from the lowest at each wavevector, the first 6 carry 17, 23, 13, 2, 4 and 2%, and the other 78 together 38%.", "These are the 8 modes with the largest shares of the heat on this mesh of 195 wavevectors, each with its number of equivalent wavevectors, its frequency, speed and lifetime, and their joint share: branch 3 at q = (0, 1/13, 0), ×2, 44 cm⁻¹, 5.7 km/s, 14 ps, 7.0%; branch 2 at q = (1/5, 1/13, 1/3), ×8, 40 cm⁻¹, 2.7 km/s, 9.8 ps, 3.8%; branch 2 at q = (0, 1/13, 1/3), ×4, 35 cm⁻¹, 2.5 km/s, 14 ps, 2.8%; branch 3 at q = (1/5, 1/13, 0), ×4, 51 cm⁻¹, 5.0 km/s, 4.3 ps, 2.8%; branch 2 at q = (1/5, 0, 0), ×2, 18 cm⁻¹, 2.6 km/s, 30 ps, 2.6%; branch 1 at q = (1/5, 0, 0), ×2, 18 cm⁻¹, 2.6 km/s, 27 ps, 2.3%; branch 2 at q = (1/5, 0, 1/3), ×4, 32 cm⁻¹, 2.6 km/s, 9.6 ps, 2.0%; branch 1 at q = (1/5, 1/13, 0), ×4, 28 cm⁻¹, 2.7 km/s, 11 ps, 2.0%. The modes nearest Γ also stand for the longer waves that the mesh misses, so their shares, and those of the lowest frequencies, depend on the mesh. The four-phonon rates are sampled at random, so the lifetime and share of a mode that is scattered mostly that way can be far off.", "It would be 23% higher without four-phonon scattering, the same with one isotope of each element, and the same by relaxation times, which treat every collision as resisting the flow. Tunnelling between modes gives 33% of it, or 0.57 W/(m K), which is left out of the shares of the heat above. Tunnelling isn't calculated again for any figure in grains, with one isotope or without four-phonon scattering. Our own correction for the longest sound waves, which phono3py's mesh samples poorly, gives 10% of the conductivity. In grains of 100 nm, whose walls scatter every phonon, it is 1.53 W/(m K), or 89% as much.", "At 600 K its phonons are strongly damped. Heat then also shifts their frequencies, which is left out, and can change the value by a third or more.", "A separate calculation of its harmonic spectrum, by frozen waves, found no imaginary mode at its own wavevectors."]}, "run_times": {"this_property": ["Drawing of randomly displaced supercells: 2 s on 4 vCPUs (Intel Xeon).", "r²SCAN single point, 54 runs (spin-polarised): from 70 s (140 atoms, 1 k-point) to 6.9 min (140 atoms, 4 k-points) on 16 vCPUs, summing to 2.9 h.", "PBEsol single point (28 atoms, 24 k-points, spin-polarised): 39 s on 4 vCPUs (AMD EPYC).", "PBEsol single point (28 atoms, 96 k-points, spin-polarised): 86 s on 16 vCPUs (AMD EPYC).", "PBEsol relaxation (28 atoms, 24 k-points, spin-polarised, 8 steps): 3.1 min on 16 vCPUs (Intel Xeon).", "PBEsol single point with band energies, 3 runs (28 atoms, 96 k-points, spin-polarised): from 1.8 min (bands at 4 k-points) to 3.0 min (bands at 66 k-points) on 16 vCPUs, summing to 7.0 min.", "PBEsol DFPT permittivity and Born charges with their ground state (28 atoms, 24 k-points, 128-point k-mesh for the field's response in a reduced basis, spin-polarised): 8.3 min on 16 vCPUs (Intel Xeon).", "phono3py and FourPhonon, phonon Boltzmann transport with three-phonon scattering and randomly sampled four-phonon processes, after a fit of force constants to given forces (28 atoms, 195 three-phonon q-points): 7.3 min on 16 vCPUs (AMD EPYC).", "Together these used 53 vCPU-hours."]}}